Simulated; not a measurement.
{"formula": "Rb2CuVS4", "space_group": "Fddd", "property": "relaxed structure and ground state", "method": {"name": "r²SCAN+D3", "program": "dft", "in_general": "The crystal is relaxed with density functional theory in a plane-wave PAW code, using r²SCAN+D3, with spin. That is r²SCAN, a meta-GGA functional, with the D3(BJ) correction for dispersion forces. DFT starts from a learned potential's guess (PET-MAD or PET-OMat) where that lies near the starting structure, and from the starting structure too where the guess goes far. A few collinear magnetic orders are tried wherever a moment survives, and the relaxation keeps the starting symmetry unless such an order lowers it. All this is at 0 K, for perfectly ordered crystals, without zero-point energy, spin–orbit coupling or a Hubbard U. D3 adds an attraction between pairs of atoms, whose strength goes by their elements and their numbers of neighbours. It is used with Becke–Johnson damping and without its three-body term. D4 has one, but its pair terms differ too, since they depend on charges and have other fitted numbers. In the binding between layers, chains or molecules, that difference outweighed the triples in about half of 38 crystals that we compared. For some elements the pairs' strength can change abruptly with the number of neighbours, which put steps of up to 75 meV per atom in the energies of their measured crystals as we scaled the cells. Such steps turned up with Cr, Mn, Fe, Co, Ni, Ge, Mo, Tc, Ru, Pd, In, Sn, W, Re, Tl and Pb, though seldom with some of them."}, "values": {"volume_Å3_per_atom": 25.86, "density_g_per_cm3": 3.32, "formation_energy_eV_per_atom": -1.203, "band_gap_eV": 1.46, "least_direct_gap_eV": 1.75, "magnetic_order": "none"}, "structure": {"origin_choice": 2, "cell": {"a": 5.403, "b": 13.22, "c": 23.167}, "sites": [["Rb", "16g", 0.125, 0.125, 0.4463], ["Cu", "8a", 0.125, 0.125, 0.125], ["V", "8b", 0.125, 0.125, 0.625], ["S", "32h", 0.1072, 0.2802, 0.9286]], "relaxed_in": "r²SCAN+D3", "starting_structure": "a measured one from the Crystallography Open Database", "before_relaxation": {"space_group": "Fddd", "origin_choice": 2, "cell": {"a": 5.448, "b": 13.31, "c": 23.431}, "sites": [["Rb", "16g", 0.125, 0.125, 0.4469], ["Cu", "8a", 0.125, 0.125, 0.125], ["V", "8b", 0.125, 0.125, 0.625], ["S", "32h", 0.105, 0.2802, 0.9284]]}}, "measured": ["Measured at 293 K: a = 5.448 Å, b = 13.310 Å and c = 23.431 Å (Rumpf et al., European Journal of Solid State and Inorganic Chemistry 34, 1187, 1997; COD 4030899). The relaxed volume is 2.6% smaller. In the measured cell, the relaxed fractional coordinates put every atom within 0.02 Å of its measured place."], "notes_on_the_results": {"notes": ["Relaxed Rb₂CuVS₄: space group Fddd, 16 atoms in the primitive cell, 25.86 Å³ per atom, 3.32 g/cm³", "Neighbours: Rb has 8 S at 3.34 to 3.55 Å. Cu has 4 S at 2.28 Å and 2 V at 2.70 Å [CuS₄ tetrahedron, angles 101 to 114°]. V has 4 S at 2.16 Å and 2 Cu at 2.70 Å [VS₄ tetrahedron]. S has 1 V at 2.16 Å, 1 Cu at 2.28 Å (V–S–Cu 75°) and 4 Rb at 3.34 to 3.55 Å. The shortest Rb–Cu distance is 3.93 Å and Rb–V 3.93 Å.", "Formation energy: −1.203 eV per atom, from bcc Rb (space group Im-3m), fcc Cu (space group Fm-3m), bcc V (space group Im-3m) and orthorhombic S₈ (space group Fddd).", "Magnetism: no moments survive from a start with parallel spins.", "Band gap (r²SCAN+D3): 1.46 eV, indirect, from a point near k = (0.51, 0, 0.26) to a point near k = (0, 0, 0.5). The least direct gap is 1.75 eV, at a point near k = (0.46, 0, 0). Here k is in the reciprocal axes of the conventional cell."]}, "run_times": {"this_calculation": ["r²SCAN+D3 single point (16 atoms, 20 k-points, spin-polarised): 13 s on 4 vCPUs (AMD EPYC).", "r²SCAN+D3 single point (16 atoms, 160 k-points): 11 s on 16 vCPUs (Intel Xeon).", "r²SCAN+D3 relaxation (16 atoms, 20 k-points, 5 steps): 14 s on 4 vCPUs (AMD EPYC).", "r²SCAN+D3 single point with band energies (16 atoms, 20 k-points, bands at 44 k-points): 11 s on 16 vCPUs (AMD EPYC).", "r²SCAN+D3 single point with band energies, 3 runs (16 atoms, 20 k-points): from 8 s (bands at 7 k-points) to 15 s (bands at 29 k-points) on 4 vCPUs (AMD EPYC), summing to 33 s.", "s-dftd3, D3 dispersion energies at several volumes (16 atoms): 1 s on 4 vCPUs (AMD EPYC).", "Together these used 9.9 vCPU-minutes."]}}